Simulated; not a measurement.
{"formula": "PdAu14Sb", "space_group": "Amm2", "property": "Bader charges", "method": {"name": "r²SCAN, with Bader's analysis of the density", "program": "our DFT code", "known_error": "In our tests on over 100 crystals, our DFT code's and VASP's mean charges of an element differed by 0.01 e in the median, and by about 0.3 e at most, in perchlorates, where our DFT code's match a calculation with all the electrons."}, "notes": ["Sites are numbered by element in the order of the structure's list, and are given only where an element's atoms differ by 0.05 e or more.", "A Bader charge is not an oxidation state: in a salt it's usually smaller, and in an alloy it also counts how the atoms share the space.", "Our own script averages the atoms' charges, and gives any maximum of the density on a bond between two like atoms of a non-metal or metalloid to those atoms.", "Electrons between the atoms, as in an electride, count as an atom's unless the density has a maximum there.", "The values leave out spin–orbit coupling."], "values": {"mean_charges_e": {"Pd": -0.01, "Au": -0.05, "Sb": 0.67}, "charges_of_unlike_sites_e": {"Au1": -0.01, "Au2": 0.0, "Au3": -0.02, "Au4": -0.04, "Au5": -0.14, "Au6": 0.0, "Au7": -0.06}, "mean_basin_volumes_Å3": {"Pd": 16.1, "Au": 17.8, "Sb": 18.0}}, "structure": {"cell": {"a": 9.7, "b": 5.732, "c": 10.216}, "sites": [["Pd", "2a", 0, 0, 0], ["Au", "2b", 0.5, 0, 0.1667], ["Au", "2b", 0.5, 0, 0.6684], ["Au", "4c", 0.2463, 0, 0.8337], ["Au", "4c", 0.2547, 0, 0.331], ["Au", "4d", 0, 0.2482, 0.2494], ["Au", "4e", 0.5, 0.2489, 0.917], ["Au", "8f", 0.2522, 0.2481, 0.0827], ["Sb", "2a", 0, 0, 0.4997]], "relaxed_in": "r²SCAN", "starting_structure": "a calculated one from the Alexandria database"}, "ground_state": {"method": "r²SCAN", "program": "our DFT code", "energy_above_hull_meV_per_atom": 52, "magnetic_order": "none"}, "run_times": {"this_property": ["Our DFT code, r²SCAN single point with Bader charges (16 atoms, 768 k-points): 73 s on 16 vCPUs (Intel Xeon)."]}}